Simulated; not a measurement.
{"formula": "Ba4Ru3O10", "space_group": "Cmce", "property": "the elastic constants, and the bulk, shear and Young's moduli", "method": {"name": "small strains, starting from the crystal as relaxed in revTPSS", "program": "VASP 6.6.1", "run_in": "revTPSS", "as_run": ["VASP strained the relaxed crystal, in revTPSS."], "in_general": "The cell is strained slightly along each independent direction, its atoms are relaxed, and the elastic constants are read from the stresses, in the ground state's own method and magnetic order. The moduli are Hill's means for a dense polycrystal at 0 K. They say how a perfect crystal gives at first, and nothing of when it yields or breaks. Our DFT code, VASP or ABINIT gives the forces and stresses, and our own scripts fit the constants to them. Outside our DFT code they also relax the atoms, and they correct VASP's stress for its cutoff.", "caveats": ["The ground state's runs didn't search the filling of the open d or f shell, so a state of lower energy, perhaps with a gap, may have been missed."]}, "notes": ["VASP strained the relaxed crystal, in revTPSS."], "values": {"bulk_modulus_in_GPa": null, "shear_modulus_in_GPa": null, "Young's_modulus_in_GPa": null}, "structure": {"cell": {"a": 5.779, "b": 13.236, "c": 13.054}, "sites": [["Ba", "8f", 0, 0.0331, 0.3615], ["Ba", "8f", 0, 0.2395, 0.1112], ["Ru", "4a", 0, 0, 0], ["Ru", "8f", 0, 0.1248, 0.8522], ["O", "8e", 0.25, 0.3771, 0.25], ["O", "8f", 0, 0.0338, 0.152], ["O", "8f", 0, 0.2301, 0.3546], ["O", "16g", 0.2331, 0.1105, 0.9663]], "relaxed_in": "revTPSS", "starting_structure": "a calculated one from the Materials Project"}, "notes_on_the_results": {"notes": ["Stiffness: no result. A strained cell's calculation didn't finish."]}, "run_times": {"this_calculation": ["The learned potential PET-OMat, finite-difference Hessian to precondition DFT's relaxation (34 atoms): 12 s on 4 vCPUs (AMD EPYC).", "VASP, revTPSS relaxation in a fixed cell for the elastic constants, unfinished (34 atoms, 500 k-points, spin-polarised): 5.0 h on 32 vCPUs (AMD EPYC).", "Together these used 160 vCPU-hours."]}}